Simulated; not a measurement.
{"film": "amorphous InGaZnO₄ (cooled at 3 K/ps)", "defect": "an oxygen vacancy", "method": "Plane-wave PAW DFT in VASP 6.6.1, with the potentials In_d, Ga_d_GW, Zn, O and H, at 450 eV, in a periodic amorphous cell of about 72 metal atoms, made self-consistent at the one k-point (¼, ¼, ¼). Each run begins with a rough one in PBEsol, which in a charged cell gives a BRMIX warning, as it starts from neutral atoms. Every run is a single point at a structure that r²SCAN relaxed in our DFT code, in a cell that a learned potential had quenched. A defect's structure is a minimum from a search about one site. It needn't be the lowest there, nor its charge the stable one. The cell has one defect for about 100 O, and a uniform background cancels any charge. Its O are matched to the perfect film's by the least movement, which also names any vacant site, and a distance from the defect is from the nearest of that site and its H. r²SCAN and LAK are meta-GGAs, and HSE06 is a screened hybrid. A hyperfine coupling, as ESR or ENDOR sees it, is between the cell's one unpaired electron and a nucleus, with the atoms at rest, scalar relativity and no spin–orbit coupling. It has an isotropic (Fermi contact) part and a dipolar one, and its principal values include both. The core's polarisation is included for O, and left out for the metals. The nuclear g-factors are 5.586 for ¹H, −0.758 for ¹⁷O, 1.231 for ¹¹⁵In, 1.344 for ⁶⁹Ga and 0.350 for ⁶⁷Zn, from PySCF's table. An atom's spin is that within its own sphere, so the atoms' spins add up to less than one, and H's small sphere holds only about 37% of a neutral H atom's. The spread is the share of the atoms over which the spin lies, by the participation ratio of their spins' sizes. The pattern's standard deviation is that in field of all the ESR lines together, resolved splittings included, from the couplings of all the cell's In, Ga and H, taken as those isotopes, over all directions, at a g of 2 and in a much greater field. It isn't one line's width, and where one nucleus gives most of it, ESR may see separate lines. In, Ga and Zn count as bonded to O within 2.65, 2.35 and 2.5 Å, and to H within 2.45, 2.2 and 2.25, and H to O within 1.3.", "film's_making": "The film is modelled by 8 cubic, periodic and stoichiometric cells of 168 atoms, with no surface and no hydrogen of their own. A learned potential cooled each from a melt, at 3 K/ps from 1,900 to 700 K, at no pressure. r²SCAN relaxed the cells to zero pressure, though a cube keeps a shear stress of about 1 GPa, and aged them: it put a vacancy (neutral, and +2) or a proton at each O, or a hydride beside each metal atom, relaxed, undid that and relaxed again, and kept any form that was over 0.04 eV lower with no O–O or metal–metal bond. A wider search can still find lower ones. A sputtered or ALD film isn't made so, and its structure may differ.", "known_errors": "Such a form is almost never the stable one, and many sites have none. Of about 2,100, 99% lay over the mean of the two neighbouring charges in HSE06, and a neutral H atom by 1.7 to 3.2 eV. In eight small radicals in r²SCAN, each element's largest principal values were on average within 3% of those of PySCF with all electrons. In another, whose spin lies in a p orbital of O, r²SCAN's isotropic part there was 50% too large, and HSE06's 4%. At a Zn with spin in its d shell, the core's term that is left out can exceed the isotropic coupling. In six defects' cells in r²SCAN, four k-points moved the largest isotropic coupling by at most 3%, though in three the gap closed, so a larger cell, which wasn't tried, might not hold the electron so. LAK's and HSE06's values are at r²SCAN's structure, and would differ at their own. No second code has repeated a film.", "lab_check": "Against the largest principal values at ten nuclei, of interstitial Zn in ZnSe, H in CaF₂, muonium in MgO and the radicals ZnH, GaO and InO, HSE06's median miss was 5%, with eight within 30%, which passes our bars of 15% and three quarters. r²SCAN's was 5%, and LAK's 6%. But the only Ga and In among them, in GaO and InO, were 46 and 68% too small in HSE06, 30 and 44% in r²SCAN, and 10 and 12% in LAK. We found no measured coupling of a vacancy, or in a film.", "series": "Hyperfine couplings: oxygen vacancies in amorphous InGaZnO₄ (cooled at 3 K/ps)", "cell": {"name": "cell 1, site 140", "atoms_with_no_defect": "In24 Ga24 Zn24 O96", "side_Å": 12.86, "film's_density_g/cm³": 5.88}, "charge": "+1", "metals_about_the_vacant_site_in_the_perfect_film": "GaZn2", "atoms_within_4_Å_of_the_defect_or_described_below,_by_their_numbers_in_this_cell,_xyz_in_Å": "the vacant site: 0.00 0.00 0.00; Ga 41: 0.63 0.06 1.37; Zn 60: -1.25 1.60 -0.16; Zn 57: -0.79 -1.89 -0.03; O 84: 0.04 1.36 -1.82; O 74: -1.50 0.87 1.71; O 151: -1.23 -1.44 -1.81; O 124: 2.52 -0.39 1.12; O 162: 1.00 1.85 1.84; Ga 35: 1.95 1.06 -1.81; Ga 31: -0.91 0.10 -2.82; O 155: 0.58 -1.36 2.63; O 154: -2.12 -1.66 1.44; O 89: 2.42 -0.76 -1.71; O 163: -3.02 0.91 -0.57; Ga 29: -3.15 -0.11 1.02; O 144: 0.44 -3.41 0.30; O 159: 2.83 1.92 -0.50; O 78: -1.04 3.50 -0.26; Ga 38: 3.48 -1.21 -0.23; In 18: 3.12 1.61 1.72; Zn 52: -1.21 -1.60 3.36; In 6: -1.35 1.59 3.71; In 19: -0.87 -2.62 -3.56", "electrons": "one more than O²⁻, OH⁻, H⁻ and H₂ need", "spin's_spread": {"r²SCAN": 0.046, "LAK": 0.044, "HSE06": 0.04}, "atom_with_the_most_spin_in_its_sphere": {"r²SCAN": "Ga 41", "LAK": "Ga 41", "HSE06": "Ga 41"}, "nuclei,_which_are_any_H_and_the_atoms_with_the_most_spin_or_contact_density": [{"nucleus": "⁶⁹Ga of atom 41", "neighbours": "O at 1.89, 1.90, 1.96 and 2.30 Å; nearest metal Zn at 2.78 Å", "from_the_defect_Å": 1.51, "in_the_perfect_film": "O at 1.80, 1.84, 1.87 and 1.90 Å; nearest metal Zn at 2.83 Å", "moved_from_there_Å": 0.68, "spin_in_s,_p_and_d": {"r²SCAN": "0.099 0.094 0.008", "LAK": "0.104 0.097 0.006", "HSE06": "0.106 0.099 0.009"}, "isotropic_coupling_MHz": {"r²SCAN": 1911, "LAK": 2027, "HSE06": 2028}, "principal_values_MHz": {"r²SCAN": [1848, 1852, 2035], "LAK": [1957, 1962, 2162], "HSE06": [1960, 1964, 2159]}}, {"nucleus": "¹⁷O of atom 74", "neighbours_(and_how_many_O_each_metal_has)": "Zn at 2.03 Å (4 O), Ga at 2.04 Å (5 O), In at 2.13 Å (4 O), Ga at 2.30 Å (4 O)", "from_the_defect_Å": 2.44, "in_the_perfect_film": "Ga at 1.90 Å (4 O), Ga at 2.03 Å (5 O), In at 2.11 Å (4 O)", "moved_from_there_Å": 0.47, "spin_in_s,_p_and_d": {"r²SCAN": "0.009 0.058 0.000", "LAK": "0.009 0.061 0.000", "HSE06": "0.009 0.058 0.000"}, "isotropic_coupling_MHz": {"r²SCAN": -80, "LAK": -80, "HSE06": -82}, "principal_values_MHz": {"r²SCAN": [-68, -69, -102], "LAK": [-69, -69, -103], "HSE06": [-70, -70, -106]}}, {"nucleus": "⁶⁷Zn of atom 57", "neighbours": "O at 1.89, 1.98 and 2.00 Å; nearest metal Ga at 2.78 Å", "from_the_defect_Å": 2.04, "in_the_perfect_film": "O at 1.94, 1.95, 1.98 and 2.12 Å; nearest metal Ga at 3.01 Å", "moved_from_there_Å": 0.18, "spin_in_s,_p_and_d": {"r²SCAN": "0.018 0.028 0.016", "LAK": "0.017 0.029 0.017", "HSE06": "0.020 0.030 0.014"}, "isotropic_coupling_MHz": {"r²SCAN": 80, "LAK": 70, "HSE06": 86}, "principal_values_MHz": {"r²SCAN": [72, 74, 94], "LAK": [62, 64, 86], "HSE06": [78, 80, 100]}}, {"nucleus": "¹⁷O of atom 124", "neighbours_(and_how_many_O_each_metal_has)": "Ga at 1.85 Å (4 O), Ga at 1.96 Å (4 O), In at 2.17 Å (6 O)", "from_the_defect_Å": 2.79, "in_the_perfect_film": "Ga at 1.83 Å (4 O), In at 2.21 Å (6 O), In at 2.24 Å (6 O)", "moved_from_there_Å": 0.53, "spin_in_s,_p_and_d": {"r²SCAN": "0.004 0.049 0.000", "LAK": "0.004 0.052 0.000", "HSE06": "0.004 0.048 0.000"}, "isotropic_coupling_MHz": {"r²SCAN": -35.6, "LAK": -37.8, "HSE06": -35.2}, "principal_values_MHz": {"r²SCAN": [-25.7, -25.8, -55.3], "LAK": [-27.8, -28.0, -57.6], "HSE06": [-25.3, -25.4, -55.0]}}, {"nucleus": "¹¹⁵In of atom 6", "neighbours": "O at 2.06, 2.10, 2.11 and 2.13 Å; nearest metal Zn at 3.21 Å", "from_the_defect_Å": 4.26, "in_the_perfect_film": "O at 2.06, 2.07, 2.11 and 2.13 Å; nearest metal Ga at 3.15 Å", "moved_from_there_Å": 0.43, "spin_in_s,_p_and_d": {"r²SCAN": "0.006 0.002 0.001", "LAK": "0.005 0.001 0.001", "HSE06": "0.006 0.002 0.001"}, "isotropic_coupling_MHz": {"r²SCAN": 202, "LAK": 159, "HSE06": 165}, "principal_values_MHz": {"r²SCAN": [199, 199, 207], "LAK": [156, 157, 165], "HSE06": [162, 163, 172]}}, {"nucleus": "¹¹⁵In of atom 19", "neighbours": "O at 2.05, 2.13, 2.14, 2.20, 2.24 and 2.64 Å; nearest metal Ga at 2.82 Å", "from_the_defect_Å": 4.5, "in_the_perfect_film": "O at 2.04, 2.09, 2.11, 2.18 and 2.27 Å; nearest metal Ga at 2.84 Å", "moved_from_there_Å": 0.17, "spin_in_s,_p_and_d": {"r²SCAN": "0.002 0.001 0.001", "LAK": "0.002 0.002 0.001", "HSE06": "0.002 0.001 0.001"}, "isotropic_coupling_MHz": {"r²SCAN": 70.6, "LAK": 57.5, "HSE06": 61.4}, "principal_values_MHz": {"r²SCAN": [68.7, 68.8, 74.3], "LAK": [55.5, 55.6, 61.3], "HSE06": [59.5, 59.6, 65.0]}}], "ESR_pattern's_standard_deviation_mT": {"whole": {"r²SCAN": 79.8, "LAK": 83.0, "HSE06": 83.2}, "without_the_nucleus_that_adds_most": {"r²SCAN": 23.0, "LAK": 18.0, "HSE06": 18.8}}, "run_times": ["r²SCAN single point with spin, and hyperfine couplings, in VASP (167 atoms): 2,325 s on 16 vCPUs (AMD EPYC).", "LAK single point with spin, and hyperfine couplings, in VASP (167 atoms): 2,058 s on 16 vCPUs (AMD EPYC).", "HSE06 single point with spin, and hyperfine couplings, in VASP (167 atoms): 3,721 s on 32 vCPUs (AMD EPYC)."]}